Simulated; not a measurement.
{"formula": "Cs2RbSb2Br9", "space_group": "P-3m1", "property": "band gap under pressure", "method": {"name": "r²SCAN+rVV10, from cells of slightly less and more volume with the shape and atoms relaxed, at 0 K", "program": "dft", "known_error": "In our tests of r²SCAN on nine mostly stiff crystals without moments, the gap's dE/d ln V was on average 1.0 eV from the measured one and its dE/dP 7 meV per GPa, though a soft crystal's error per GPa can be many times that."}, "notes": ["The slopes leave out spin–orbit coupling, which can change them.", "The remaining notes are on the crystal's structure and ground state.", "The gap of a halide in r²SCAN+rVV10 is typically 25 to 35% too narrow, by our tests.", "With spin–orbit coupling a gap in r²SCAN+rVV10 is usually too narrow, so it needn't be nearer the real one than the gap without."], "values": {"gap_slope_with_pressure_meV_per_GPa": -134, "gap_slope_with_log_volume_eV": 2.11, "least_direct_gap_slope_with_log_volume_eV": 1.88, "hydrostatic_bulk_modulus_GPa": 15.8}, "structure": {"cell": {"a": 7.789, "c": 9.672}, "sites": [["Cs", "2d", "1/3", "2/3", 0.3314], ["Rb", "1a", 0, 0, 0], ["Sb", "2d", "1/3", "2/3", 0.8089], ["Br", "3e", 0.5, 0, 0], ["Br", "6i", 0.1662, 0.8338, 0.6616]], "relaxed_in": "r²SCAN+rVV10", "starting_structure": "a calculated one, made by putting other elements into a structure from the Materials Project or the Crystallography Open Database and relaxing it with the learned potential PET-OMat"}, "ground_state": {"method": "r²SCAN+rVV10", "program": "dft", "energy_above_hull_meV_per_atom": 6, "band_gap_eV": 2.01, "band_gap_with_spin_orbit_eV": 1.91, "magnetic_order": "none"}, "notes_on_the_results": {"notes": ["With 2% less and more volume (steps of 0.02 in ln V), and the shape and atoms relaxed, the pressure changes by +0.34 and −0.29 GPa, which is a bulk modulus of 15.8 GPa. Each 1% of volume changes a by 0.36% and c by 0.27%.", "The r²SCAN+rVV10 gap changes by −42 meV when squeezed and by +42 meV when stretched, so dE/d ln V is 2.11 eV and dE/dP is −133.5 meV per GPa.", "The least direct gap changes by −37 meV when squeezed and by +38 meV when stretched, so its dE/d ln V is 1.88 eV and its dE/dP is −119.0 meV per GPa."]}, "run_times": {"this_property": ["r²SCAN+rVV10 relaxation in a fixed cell, 5 runs (14 atoms, 100 k-points): from 13 s (1 step) to 70 s (4 steps) on 16 vCPUs (Intel Xeon), summing to 2.3 min.", "r²SCAN+rVV10 single point with band energies, 3 runs (14 atoms, 18 k-points, bands at 15 k-points): 13 to 15 s each on 4 vCPUs (Intel Xeon), summing to 42 s.", "Together these used 39 vCPU-minutes."]}}